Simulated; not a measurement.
{"formula": "SrY2S4", "space_group": "Pnma", "property": "point defect", "of": {"defect": "Pm on Y's site", "site": ["Y", "4c", 0.0666, 0.25, 0.3894]}, "method": {"name": "HSE06 supercell at one k-point, with the atoms held where r²SCAN left them after a search in PBEsol, and corrected for its size, with the 4f electrons of Pm held in the core, as many as Pm³⁺ has", "program": "VASP 6.6.1, with our DFT code for the band gap and the permittivities, and pydefect 0.10.1 for the correction", "known_error": "This sort of defect wasn't checked systematically, but donors' levels deeper than 0.1 eV were 0.3 eV from measured ones on average, and anion vacancies' 0.5 eV; any level at which the 4f shell of Pm gains or loses an electron is missing, and so is any charge that needs one."}, "notes": ["The 4f electrons of Pm are held in the core, so any band edge, level or trapping that they would bring is left out.", "An electron that might trap itself beside it wasn't sought. Only the nearest neighbours are listed, so longer bonds may be left out.", "The remaining notes are on the crystal's structure and ground state.", "The gap in r²SCAN is typically 20 to 30% too narrow, by our tests."], "caution": "Some of these results are doubtful; see the notes after them.", "values": {"host_band_gap_eV": 2.76, "stable_charges": [0], "transition_levels": []}, "structure": {"cell": {"a": 12.039, "b": 3.992, "c": 14.347}, "sites": [["Sr", "4c", 0.2419, 0.25, 0.162], ["Y", "4c", 0.0666, 0.25, 0.3894], ["Y", "4c", 0.0817, 0.25, 0.8994], ["S", "4c", 0.0866, 0.25, 0.578], ["S", "4c", 0.2933, 0.25, 0.8257], ["S", "4c", 0.3707, 0.25, 0.5275], ["S", "4c", 0.4763, 0.25, 0.2842]], "relaxed_in": "r²SCAN", "starting_structure": "a calculated one from the Materials Project"}, "ground_state": {"method": "r²SCAN", "program": "our DFT code", "energy_above_hull_meV_per_atom": 0, "magnetic_order": "none"}, "notes_on_the_results": {"notes": ["Charges from +2 to −2 were calculated, in a supercell of 84 atoms whose images lie 12.0 Å apart. There, at one mean-value k-point, away from Γ, VASP relaxed 15 defect structures with PBEsol, and then, with r²SCAN, the best at each charge that the defect held. A relaxation stops, often at its first step in the second functional, once it is predicted to gain under 4 meV more in the first or 8 meV in the second, and that gain is counted. One that runs out of steps may have up to 50 meV left. The size correction (after Kumagai and Oba) uses a static permittivity of 14.5 to 17.0 by axis. Of two sites it is on the one that is lowest at a charge of 0, by 0.07 eV in PBEsol. Its other charges were started only there, and on another site its levels may differ.", "VASP then ran HSE06 on two of the defect's structures and on the perfect cell, with the atoms held. Those are the states that were stable in r²SCAN or might become so, and the hybrid hasn't tested any other charge. The valence-band top is the perfect cell's highest level, moved by r²SCAN's step from its k-point to the true top, and the gap of 2.8 eV is HSE06's by our DFT code.", "The defect is neutral at every Fermi level, with no level found in the gap. No positive state was found to be stable in the gap (though the crossing (+2/0) lies only 0.07 eV inside the valence band). No negative state was found to be stable in the gap.", "Counting from the valence-band top, the study from r²SCAN's energies, in the same gap, has no level in the gap.", "At a charge of 0, it has 6 S at 2.76 to 2.83 Å, where Y had 6 S at 2.72 to 2.77 Å.", "HSE06 often makes so wide a gap too narrow, by a few tenths of an eV or, in the widest, by over 2 eV, so levels may lie further from one edge or both than is given, and one just inside the true gap may be missed."]}, "run_times": {"this_property": ["Our DFT code, r²SCAN single point (28 atoms, 12 k-points): 19 s on 4 vCPUs (AMD EPYC).", "Our DFT code, HSE06 single point (28 atoms, 12 k-points): 1.8 min on 32 vCPUs (AMD EPYC).", "Our DFT code, r²SCAN single point with band energies (28 atoms, 32 k-points, bands at 4 k-points): 11 s on 16 vCPUs (AMD EPYC).", "Our DFT code, r²SCAN DFPT Γ-point phonons, permittivity and Born charges with their ground state (28 atoms, 24 k-points, further k-points of its own for the field's response): 2.8 min on 16 vCPUs (AMD EPYC).", "pydefect, finite-size charge corrections, 22 runs: 2 to 6 s each on 4 vCPUs, summing to 70 s.", "Its runs, timed or not, include those on the perfect crystal, and the semilocal search for the defect's structures."]}}